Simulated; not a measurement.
{"formula": "FrHgCl2", "space_group": "I4mm", "property": "refractive index and optical absorption", "method": {"name": "r²SCAN+rVV10 by independent particles, moved to HSE06's gap, without excitons, local fields, phonons or spin–orbit coupling", "program": "dft", "known_error": "In our tests on 54 crystals with direct gaps over 1.2 eV, it missed the refractive index measured below the gap by 3% on average, while Abbe numbers were about a quarter too high, and absorption near the edge was often only half the measured."}, "notes": ["Coordinates of k are in the reciprocal axes of the conventional cell.", "The remaining notes are on the crystal's structure and ground state.", "Nearly all the compounds of Fr from which the hull is built are copies of like elements' compounds, so a missing competing phase is likelier than usual."], "caution": "Some of these results are doubtful; see the notes after them.", "structure": {"cell": {"a": 7.576, "c": 9.339}, "sites": [["Fr", "4b", 0, 0.5, 0], ["Hg", "2a", 0, 0, 0.1259], ["Hg", "2a", 0, 0, 0.8365], ["Cl", "8c", 0.243, 0.243, 0.7503]], "relaxed_in": "r²SCAN+rVV10", "starting_structure": "a guess, made by putting other elements into another crystal's structure, with its cell estimated from like compounds, by learned potentials and a fit to DFT's volumes"}, "values": {"refractive_index_at_long_wavelengths": 2.39, "electronic_permittivity": 5.69, "refractive_index_at_589_nm": 2.3, "refractive_index_at_589_nm_by_polarisation": {"across c": 2.36, "along c": 2.2}, "birefringence_at_long_wavelengths": 0.35, "birefringence_at_589_nm": 0.157, "abbe_number": null, "onset_of_direct_absorption_at_1_per_μm_eV": 0.92, "onset_above_band_gap_eV": 0.02, "onset_of_direct_absorption_at_10_per_μm_eV": 2.12, "direct_absorption_at_589_nm_per_μm": 9.9, "efficiency_of_an_ideal_solar_cell_0.5_μm_thick_by_direct_absorption_percent": 29.2}, "ground_state": {"method": "r²SCAN+rVV10", "program": "dft", "energy_above_hull_meV_per_atom": 55, "magnetic_order": "none"}, "notes_on_the_results": {"notes": ["Every transition is moved up by 0.18 eV, which makes the least direct gap 0.92 eV, as in HSE06. That is also its band gap, to within 0.02 eV.", "The transition across r²SCAN+rVV10's least direct gap, at a point near k = (0.11, 0.07, 1), is allowed: its Kane energy 2|p|²/m is 2.81 eV, as a mean over polarisations (0.78 across c and 6.9 along c).", "Up to 8 eV, the mean ε₂, smoothed by 0.1 eV, has 5 peaks, of which the lowest in energy and the most prominent are 3.0 at 1.0 eV, 4.5 at 2.6 eV, 2.4 at 4.6 eV and 2.1 at 7.1 eV.", "Light of 589 nm lies above the direct gap, so the index there is the real part of a complex one, which we haven't tested and which can change fast with the wavelength. The mean index rises by 0.0836 from 656 to 486 nm, for an Abbe number of 15.6, which doesn't count, since the crystal absorbs at or near those wavelengths.", "Sunlight (AM1.5G) offers 52.1 mA/cm² above the band gap of 0.90 eV, of which a film 500 nm thick on a mirror, with no reflection at its front, absorbs 52.0. With only the radiative loss of a perfect absorber with that gap, a film's efficiency would be 29.2%.", "Spin–orbit coupling, which is left out, narrows the band gap by 0.05 eV, but hardly changes the least direct one.", "The onsets share the error of HSE06's gap. In our tests on 27 semiconductors to which it gave under 1 eV, HSE06 missed the measured gap by 0.2 eV on average.", "The remaining notes are on the crystal's structure and ground state.", "At its size, the gap in r²SCAN+rVV10 is typically 20 to 40% too narrow, by our tests, and can be under half the real one."]}, "run_times": {"this_property": ["HSE06 single point with band energies (8 atoms, 75 k-points, bands at 5 k-points): 45 s on 32 vCPUs (Intel Xeon).", "r²SCAN+rVV10 single point with independent-particle optics, 2 runs (8 atoms, 5×5×5 k-mesh): 59 s (1 k-point for the optics, 14 empty bands) and 4.5 min (47 empty bands, k·p interpolation between the k-points) on 4 vCPUs (Intel Xeon).", "Together these used 46 vCPU-minutes."]}}